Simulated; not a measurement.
{"formula": "Cu6TaVSe8", "space_group": "P-4m2", "property": "band gap", "method": {"name": "HSE06, without phonons or spin–orbit coupling, but for the values that name the coupling", "program": "dft", "known_error": "In our tests on nine compounds of Cu with an early transition metal, HSE06 was usually too wide, by 0.3 eV on average, and in two such oxides of Ag it was within 0.25."}, "notes": ["Whether the gap is direct is left open, since the calculated cell is nearly 8 copies of a smaller one, whose bands it folds together.", "The change that spin–orbit coupling makes to the gap is from HSE06 made self-consistent with it."], "values": {"band_gap_eV": 1.84, "gap_type": null, "least_direct_gap_eV": null, "band_gap_with_spin_orbit_eV": 1.8}, "structure": {"cell": {"a": 7.95, "c": 5.623}, "sites": [["Cu", "1a", 0, 0, 0], ["Cu", "1b", 0.5, 0.5, 0], ["Cu", "4i", 0.2479, 0.2479, 0.5], ["Ta", "1c", 0.5, 0.5, 0.5], ["V", "1d", 0, 0, 0.5], ["Se", "4j", 0.2406, 0, 0.2583], ["Se", "4k", 0.2486, 0.5, 0.2498]], "relaxed_in": "r²SCAN", "starting_structure": "a calculated one from the Materials Project"}, "ground_state": {"method": "r²SCAN", "program": "dft", "energy_above_hull_meV_per_atom": 0, "band_gap_eV": 1.1, "band_gap_with_spin_orbit_eV": 1.08, "magnetic_order": "none"}, "run_times": {"this_property": ["HSE06 single point with band energies, 2 runs (16 atoms): 36 s (3×3×3 k-mesh, bands at 2 k-points) and 65 s (54 k-points, bands at 7 k-points) on 16 vCPUs (AMD EPYC).", "HSE06+SOC single point with band energies (16 atoms, 3×3×3 k-mesh, bands at 2 k-points): 3.4 min on 32 vCPUs (AMD EPYC).", "Together these used 2.2 vCPU-hours."]}}